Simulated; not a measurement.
{"formula": "YSc2", "space_group": "Cm", "property": "relaxed structure and formation energy", "method": {"name": "r²SCAN", "program": "dft", "known_error": "On alloys and other crystals with few anions or none in our tests, it missed measured formation enthalpies by 0.05 eV per atom and volumes by 1.5% on average. Its competing phases and elements may have used any of our builds. Put on one zero, their energies agreed within 0.13 meV per atom in nine of ten, but about one magnetic run in fifty ended in another state."}, "notes": ["A learned potential took the relaxation's first steps, and DFT finished it. No distortion of lower symmetry was looked for, except any that an order of spins or orbitals brings, so the crystal may be unstable against one.", "The hull is built from a list of measured and predicted phases of these elements, in the same method. Most of those were relaxed by a learned potential and then loosely by DFT, which in a few left the potential's cell as it was.", "In our tests the cohesive energies of 22 transition metals missed by 0.4 eV per atom on average, and a compound carries its elements' errors in proportion.", "The states at the Fermi level are averaged over about 0.1 eV.", "A label such as Y1 counts that element's sites, in the structure's order.", "The formation energy is relative to hcp Y (ferromagnetic in r²SCAN, unlike the real metal; the moments lower that metal by about 40 meV per Y atom) and hcp Sc (ferromagnetic in r²SCAN, unlike the real metal; the moments lower that metal by about 40 meV per Sc atom).", "r²SCAN can give a metal moments that are too large, or that the real one lacks, and can choose the wrong order."], "caution": "Some of these results are doubtful; see the notes after them.", "structure": {"cell": {"a": 12.521, "b": 3.418, "c": 8.074, "beta": 104.95}, "sites": [["Y", "2a", 0, 0, 0], ["Y", "2a", 0.3278, 0, 0.656], ["Sc", "2a", 0.0538, 0, 0.5966], ["Sc", "2a", 0.3813, 0, 0.2725], ["Sc", "2a", 0.6625, 0, 0.3249], ["Sc", "2a", 0.7198, 0, 0.941]], "relaxed_in": "r²SCAN", "before_relaxation": {"source": "a calculated one from the Alexandria database", "space_group": "Cm", "cell": {"a": 12.203, "b": 3.436, "c": 7.961, "beta": 102.78}, "sites": [["Y", "2a", 0, 0, 0], ["Y", "2a", 0.329, 0, 0.6559], ["Sc", "2a", 0.0545, 0, 0.5947], ["Sc", "2a", 0.382, 0, 0.2728], ["Sc", "2a", 0.6632, 0, 0.3249], ["Sc", "2a", 0.719, 0, 0.9401]]}}, "values": {"formation_energy_eV_per_atom": 0.049, "energy_above_hull_meV_per_atom": 49, "cohesive_energy_eV_per_atom": 4.01, "band_gap_eV": 0.0, "states_at_fermi_level_per_eV_per_atom": 0.88, "unenhanced_sommerfeld_coefficient_mJ_per_K2_per_mol_of_atoms": 2.07, "density_g_per_cm3": 3.56, "volume_Å3_per_atom": 27.83, "magnetic_order": "ferromagnetic", "kind_of_order_is_decided_in_this_method": false, "net_moment_μB_per_formula_unit": 2.04, "dimensions_of_bonding": 3, "is_polar": true, "nearest_neighbours_Å": {"Y–Sc": 3.33, "Sc–Sc": 3.34}, "neighbours": {"Y1": "8 Sc at 3.34 to 3.49 Å and 4 Y (2 at 3.42 and 2 at 3.49 Å) [anticuboctahedron]", "Y2": "8 Sc at 3.33 to 3.44 Å and 4 Y (2 at 3.42 and 2 at 3.49 Å) [anticuboctahedron]", "Sc1": "8 Sc at 3.34 to 3.46 Å and 4 Y (1 at 3.34, 2 at 3.44 and 1 at 3.49 Å) [anticuboctahedron]", "Sc2": "3 Y (1 at 3.33 and 2 at 3.41 Å) and 9 Sc at 3.35 to 3.44 Å [anticuboctahedron]", "Sc3": "8 Sc at 3.34 to 3.44 Å and 4 Y (2 at 3.34 and 2 at 3.39 Å) [anticuboctahedron]", "Sc4": "7 Sc at 3.36 to 3.46 Å and 5 Y (2 at 3.38, 2 at 3.41 and 1 at 3.42 Å) [anticuboctahedron]"}, "lowest_mixture_of_other_formulas": [{"formula": "Sc", "share_of_atoms": 0.667}, {"formula": "Y", "share_of_atoms": 0.333}], "energy_above_that_mixture_meV_per_atom": 49}, "notes_on_the_results": {"notes": ["Another structure of this formula, one from Alexandria in space group C2/m, lies 11 meV per atom below the crystal. That structure has a formation energy of 0.038 eV per atom and 27.7 Å³ per atom, and is listed with 6 atoms in its primitive cell. On its own mesh of k-points, that structure's gap is zero in r²SCAN.", "The magnetic order is undecided, since the lowest states are too close to rank with confidence."]}, "run_times": {"relaxation_and_ground_state": ["The learned potential PET-MAD, first guess at the structure, which DFT may not use (6 atoms): 11 s on 4 vCPUs (Intel Xeon).", "r²SCAN single point, 26 runs (6 atoms): from 25 s (200 k-points, light settings) to 1.9 min (200 k-points, spin-polarised, light settings) on 4 vCPUs (Intel Xeon), summing to 27 min.", "r²SCAN single point, 27 runs (spin-polarised): from 9 s (12 atoms, 100 k-points, light settings) to 74 s (12 atoms, 120 k-points, light settings) on 16 vCPUs, summing to 15 min.", "r²SCAN relaxation, 3 runs (spin-polarised): from 23 s (12 atoms, 120 k-points, 5 steps) to 48 s (6 atoms, 240 k-points, 4 steps) on 16 vCPUs, summing to 1.9 min.", "r²SCAN single point with band energies (6 atoms, 540 k-points, bands at 377 k-points, spin-polarised): 27 s on 16 vCPUs (AMD EPYC).", "Together these used 6.5 vCPU-hours."]}}